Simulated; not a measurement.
{"formula": "Y4RuGe8", "space_group": "Pmm2", "property": "Mössbauer parameters", "of": {"nucleus": "99Ru"}, "method": {"name": "r²SCAN", "program": "dft", "known_error": "In our tests its isomer shifts missed 11 measured ones by 0.06 mm/s on average, of a range of 1.9."}, "notes": ["The parameters are for atoms at rest. Velocities are for the γ ray of 89.4 keV. The coupling is eQVzz, for the excited level's tabulated quadrupole moment Q of +231 mb (Stone, IAEA, INDC(NDS)-0833, 2021).", "The isomer shift is against Ru metal, from the density at the nucleus by a straight line that is fitted to the measured shifts of 11 sites. Four of those are complex ions, which we calculated in salts of our own choice. We haven't compared this nucleus's calculated couplings with measured ones."], "values": {"sites": {"Ru": {"isomer_shift_mm_per_s": -0.3, "quadrupole_coupling_mm_per_s": 0.28, "Vzz_1e21_V_per_m2": 3.66, "asymmetry": 0.18, "Vzz_axis": "along a"}}}, "structure": {"cell": {"a": 3.971, "b": 4.147, "c": 16.412}, "sites": [["Y", "1a", 0, 0, 0], ["Y", "1b", 0, 0.5, 0.4899], ["Y", "1c", 0.5, 0, 0.2064], ["Y", "1d", 0.5, 0.5, 0.7008], ["Ru", "1a", 0, 0, 0.7874], ["Ge", "1a", 0, 0, 0.3516], ["Ge", "1a", 0, 0, 0.6395], ["Ge", "1b", 0, 0.5, 0.153], ["Ge", "1b", 0, 0.5, 0.8653], ["Ge", "1c", 0.5, 0, 0.5425], ["Ge", "1c", 0.5, 0, 0.8678], ["Ge", "1d", 0.5, 0.5, 0.0533], ["Ge", "1d", 0.5, 0.5, 0.3452]], "relaxed_in": "r²SCAN", "starting_structure": "a calculated one from the Alexandria database"}, "ground_state": {"method": "r²SCAN", "program": "dft", "energy_above_hull_meV_per_atom": 72, "magnetic_order": "none"}, "notes_on_the_results": {"notes": ["By Löwdin's projections, Ru's d orbitals hold 7.57 electrons, and dxy + dx²−y² − (dxz + dyz)/2 − dz² is +0.01, with z along the axis of Vzz. These counts move charge from anions to cations, so they compare only between sites with like neighbours, and to about 0.03 electron. A positive imbalance makes Vzz more positive, but uneven p orbitals, which aren't counted, often outweigh it."]}, "run_times": {"this_property": ["r²SCAN single point with electric field gradients, 2 runs (13 atoms): 11 s (324 k-points) and 26 s (720 k-points) on 16 vCPUs (AMD EPYC).", "r²SCAN single point (13 atoms, 324 k-points): 39 s on 16 vCPUs (Intel Xeon).", "Together these used 20 vCPU-minutes."]}}